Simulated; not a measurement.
{"film": "amorphous Ga–Zn oxide (Ga:Zn = 1:1)", "defect": "one H in an oxygen vacancy", "method": "Plane-wave PAW DFT in VASP 6.6.1, with the potentials In_d, Ga_d_GW, Zn, O and H, at 450 eV, in a periodic amorphous cell of about 72 metal atoms, made self-consistent at the one k-point (¼, ¼, ¼). Each run begins with a rough one in PBEsol, which in a charged cell gives a BRMIX warning, as it starts from neutral atoms. Every run is a single point at a structure that r²SCAN relaxed in our DFT code, in a cell that a learned potential had quenched. A defect's structure is a minimum from a search about one site. It needn't be the lowest there, nor its charge the stable one. The cell has one defect for about 100 O, and a uniform background cancels any charge. Its O are matched to the perfect film's by the least movement, which also names any vacant site, and a distance from the defect is from the nearest of that site and its H. r²SCAN and LAK are meta-GGAs, and HSE06 is a screened hybrid. A shift is a core electron's binding energy, as XPS sees it, less its element's mean in the perfect cell. An initial-state shift has no hole, and is that of the depth of r²SCAN's 1s level, for the metals too. A shift with the hole comes from the cost in total energy of taking an electron from one atom's O 1s, In 3d, Ga 2p or Zn 2p shell and out of the cell, while the valence electrons relax, without spin, and the atoms and the other core electrons are held. That cost less the 1s level's depth is set against its mean over eight O, or two atoms of that metal, drawn at random from the perfect cell, and the difference is added to the initial-state shift. A defect's cell is aligned with the perfect one on the levels of the half of the atoms that lie furthest from the defect. The atoms described are any hydroxyl's O, the nearest metal to any H on metal and, where electrons are trapped, the nearby metal or pair of metals whose spheres gain most s electrons in r²SCAN. Beside an H, those must also match the metals that hold the electrons in our DFT code. If that leaves no O or no metal, the most changed one is added, which is that within 4 Å whose 1s level the defect moves most, up or down. In, Ga and Zn count as bonded to O within 2.65, 2.35 and 2.5 Å, and to H within 2.45, 2.2 and 2.25, and H to O within 1.3.", "film's_making": "The film is modelled by 8 cubic, periodic and stoichiometric cells of 162 atoms, with no surface and no hydrogen of their own. A learned potential cooled each from a melt, at 10 K/ps from 1,900 to 700 K, at no pressure. r²SCAN relaxed the cells to zero pressure, though a cube keeps a shear stress of about 1 GPa, and aged them: it put a vacancy (neutral, and +2) or a proton at each O, or a hydride beside each metal atom, relaxed, undid that and relaxed again, and kept any form that was over 0.04 eV lower with no O–O or metal–metal bond. A wider search can still find lower ones. A sputtered or ALD film isn't made so, and its structure may differ.", "known_errors": "An initial-state shift can have the wrong sign beside a defect: in our first 450 or so defects, r²SCAN's hole added 0.4 to 1.0 eV at a hydroxyl, and took 0.3 to 1.0 eV from a metal with trapped electrons, 0.2 ± 0.1 from a hydride's metal and 0.1 ± 0.2 from an O beside a vacancy. Beside a charged defect that was alone, with no free carriers, the shifts would be roughly 0.2 eV higher for each positive charge and lower for each negative one, which can be 100% of them, and that isn't added. The few drawn atoms leave the zero of the shifts with a hole unsure by about 0.04 eV, or 8% of a shift of 0.5 eV. In five defects' cells, a cutoff of 600 eV or four k-points moved r²SCAN's shifts by at most 0.01 eV, or 2% of their mean size. Between gases, such shifts were within about 5% of those of PySCF with all electrons, though each metal had only two or three gases. No larger cell was tried, and no second code has repeated a film.", "lab_check": "Against hydroxyls' measured O 1s shifts in eight crystalline hydroxides and oxyhydroxides, r²SCAN's were 14% (0.16 eV) off on average, mostly too small, which passes our bar of 25%. LAK's and HSE06's were 12% off. In amorphous InGaZnO₄, ZnGa₂O₄ and ZnAl₂O₄, seven separations of O 1s from a metal's line, less the same in that metal's own oxide, were 92% (0.23 eV) off in r²SCAN, which misses that bar, though the sources themselves scatter by 0.1 to 0.3 eV. The shifts of metal–metal bonds in GaSe and InSe had the right sign and were 33% too small, but are too few for a test. No shift at a vacancy or a hydride was checked.", "series": "XPS shifts: single H atoms in oxygen vacancies in amorphous Ga–Zn oxide (Ga:Zn = 1:1)", "cell": {"name": "cell 6, site 107", "atoms_with_no_defect": "Ga36 Zn36 O90", "side_Å": 12.66, "film's_density_g/cm³": 5.17}, "charge": "−1", "hydrogen_is": "H on metal", "metals_about_the_vacant_site_in_the_perfect_film": "Ga2Zn", "atoms_within_4_Å_of_the_defect_or_described_below,_by_their_numbers_in_this_cell,_xyz_in_Å": "the vacant site: -0.01 1.28 -0.23; H 161: 0.00 0.00 0.00; Ga 17: -1.38 0.99 -0.55; Zn 53: 1.56 0.10 -0.50; Ga 4: -0.75 3.01 0.36; O 103: 1.18 3.23 0.39; O 81: -1.57 0.02 -2.11; O 130: 2.18 -1.18 0.92; O 119: 0.17 0.48 2.65; O 146: -0.77 -2.63 -0.48; O 160: 1.43 -0.75 -2.37; O 75: 2.78 1.36 -1.25; Zn 42: 1.03 -2.81 0.41; O 84: -2.94 0.74 0.40; Ga 23: 1.85 -0.12 2.51; Ga 1: -0.09 -0.15 -3.18; O 100: -1.46 3.20 2.07; Ga 11: -2.30 -2.37 0.59; O 80: -1.01 4.55 -0.63; Ga 26: 1.76 4.14 -1.12; Ga 30: 2.27 3.02 1.90; Zn 52: -1.21 -0.71 3.29; O 91: -2.47 -1.61 2.23; O 151: 2.93 1.32 2.10; Zn 55: -2.82 -1.47 -2.15; Zn 58: -0.70 2.10 3.47; O 98: -2.14 2.87 -3.04; O 153: 1.03 4.01 -2.83", "about_this_form": ["Its H is bonded as at charge +1, and metals nearby trap the two further electrons. Except in Ga-rich films with no In, such forms nearly always lie over their site's form at +1 in HSE06, even with the Fermi level at the conduction edge.", "The film doesn't go back once this defect is undone, so its changes include a lasting rearrangement."], "atoms": [{"line": "O 1s of atom 80", "is": "the most changed O within 4 Å", "neighbours_(and_how_many_O_each_metal_has)": "Ga at 1.83 Å (4 O), Ga at 1.85 Å (3 O), Zn at 1.99 Å (4 O)", "from_the_defect_Å": 3.44, "in_the_perfect_film": "Ga at 1.86 Å (4 O), Ga at 1.87 Å (4 O), Zn at 2.01 Å (4 O)", "moved_from_there_Å": 0.21, "initial-state_shift_in_r²SCAN_eV": -0.18, "of_which_the_change_from_the_perfect_film_eV": -0.31, "shift_with_the_hole_eV": {"r²SCAN": -0.18, "LAK": -0.21, "HSE06": -0.18}}, {"line": "Zn 2p of atom 53", "is": "the nearest metal to an H on metal", "neighbours": "O at 1.91, 2.01 and 2.06 Å; H at 1.64 Å; nearest metal Zn at 2.87 Å", "from_the_defect_Å": 1.64, "in_the_perfect_film": "O at 1.90, 1.95, 1.98 and 2.09 Å; nearest metal Zn at 2.80 Å", "moved_from_there_Å": 0.33, "initial-state_shift_in_r²SCAN_eV": 0.59, "of_which_the_change_from_the_perfect_film_eV": 0.56, "shift_with_the_hole_eV": {"r²SCAN": 0.18, "LAK": 0.15, "HSE06": 0.14}}, {"line": "Ga 2p of atom 17", "is": "a metal with a share of the trapped electrons", "neighbours": "O at 1.84 and 1.84 Å; H at 1.79 Å; nearest metal Ga at 2.31 Å", "from_the_defect_Å": 1.44, "in_the_perfect_film": "O at 1.80, 1.82, 1.84 and 1.89 Å; nearest metal Ga at 2.80 Å", "moved_from_there_Å": 0.94, "s_electrons_gained_in_r²SCAN": 0.12, "initial-state_shift_in_r²SCAN_eV": -0.03, "of_which_the_change_from_the_perfect_film_eV": 0.32, "shift_with_the_hole_eV": {"r²SCAN": -0.51, "LAK": -0.57, "HSE06": -0.53}}, {"line": "Ga 2p of atom 4", "is": "a metal with a share of the trapped electrons", "neighbours": "O at 1.85, 1.86 and 1.94 Å; nearest metal Ga at 2.31 Å", "from_the_defect_Å": 1.98, "in_the_perfect_film": "O at 1.82, 1.83, 1.87 and 1.90 Å; nearest metal Ga at 3.00 Å", "moved_from_there_Å": 0.28, "s_electrons_gained_in_r²SCAN": 0.12, "initial-state_shift_in_r²SCAN_eV": -0.26, "of_which_the_change_from_the_perfect_film_eV": -0.34, "shift_with_the_hole_eV": {"r²SCAN": -0.61, "LAK": -0.65, "HSE06": -0.66}}], "other_atoms_within_4_Å": {"columns": "the atom (and its neighbours), its distance from the defect in Å, its initial-state shift in r²SCAN, and the change in that from the perfect film, in eV", "rows": ["O 103 (Ga3) 2.37 0.38 0.10", "O 81 (Ga2Zn) 2.63 0.04 0.25", "O 130 (GaZn3) 2.65 0.53 -0.04", "O 119 (GaZn2) 2.69 -0.60 -0.05", "O 146 (Ga2Zn) 2.78 0.19 0.10", "O 160 (GaZn3) 2.87 0.08 0.07", "O 75 (GaZn2) 2.97 -0.33 0.03", "Zn 42 (4 O) 3.02 -0.03 0.06", "O 84 (Ga2Zn) 3.04 -0.58 -0.05", "Ga 23 (4 O) 3.12 -0.04 0.01", "Ga 1 (4 O) 3.18 0.10 0.11", "O 100 (GaZn2) 3.33 -0.30 -0.17", "Ga 11 (4 O) 3.36 -0.16 0.12", "Ga 26 (4 O) 3.48 0.60 -0.03", "Ga 30 (4 O) 3.57 -0.10 0.12", "Zn 52 (4 O) 3.58 -0.62 -0.21", "O 91 (GaZn2) 3.70 -0.75 -0.05", "O 151 (Ga2Zn) 3.75 0.01 -0.04", "Zn 55 (4 O) 3.84 0.03 0.14", "Zn 58 (4 O) 3.85 -0.38 0.04", "O 98 (GaZn2) 3.87 -0.55 -0.04", "O 153 (GaZn3) 3.91 0.47 -0.13"]}, "initial-state_shifts_in_r²SCAN_of_the_cell's_89_O": {"mean_change_from_the_perfect_film_of_the_14_within_4_Å_eV": -0.02, "greatest_eV": {"here": 0.99, "at_the_same_sites_in_the_perfect_film": 1.06}, "number_over_+0.8_eV": {"here": 1, "at_the_same_sites_in_the_perfect_film": 1}}, "rough_addition_to_the_shifts_beside_the_defect_if_it_were_alone,_with_no_background_or_free_carriers,_as_a_point_charge_in_the_film's_calculated_static_permittivity_eV": -0.25, "mean_seconds_for_one_hole_on_16_vCPUs,_with_the_last_two_starting_from_r²SCAN's_orbitals": {"the start in PBEsol": 220, "r²SCAN": 285, "LAK": 328, "HSE06": 2427}, "run_times": ["r²SCAN ground state, with core levels and field gradients, in VASP, 2 runs (162 atoms): 529 to 593 s each on 16 vCPUs (AMD EPYC).", "single points with a core hole in r²SCAN, then LAK, then HSE06, in VASP, 4 runs (162 atoms): 3,021 to 3,499 s each on 16 vCPUs (AMD EPYC, Intel Xeon).", "LAK ground state, with core levels and field gradients, in VASP (162 atoms): 548 s on 16 vCPUs (Intel Xeon).", "HSE06 ground state, with core levels and field gradients, in VASP (162 atoms): 3,294 s on 16 vCPUs (AMD EPYC)."]}